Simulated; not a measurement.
{"formula": "LiTl2TiBr6", "space_group": "C2/m", "property": "refractive index and optical absorption", "method": {"name": "r²SCAN+U+rVV10 by independent particles, moved to HSE06's gap, without excitons, local fields, phonons or spin–orbit coupling", "program": "dft", "known_error": "We have no test on magnets, and in our tests on 54 other crystals with direct gaps over 1.2 eV, it missed the refractive index measured below the gap by 3% on average."}, "notes": ["In a magnet one shift for all transitions is crude, and those within an ion's own shell, which colour many such crystals, are missing. If p, d or f levels of Tl form a band edge, spin–orbit coupling mixes them, which can brighten a weak or forbidden transition, though not one that parity forbids, and can shrink the spread between polarisations.", "HSE06 can hold up moments and open a false gap in a compound that is really a metal, as many with one d electron or a mixed valence are.", "The onsets share the error of HSE06's gap. In our tests on 44 magnetic insulators of 3d metals, HSE06 missed the measured gap, mostly an edge of absorption, by 0.7 eV on average, and was usually too wide.", "The remaining notes are on the crystal's structure and ground state.", "The crystal's structure is within 0.1 Å of space group I4/m.", "In our tests on five chlorides and bromides, the gap in r²SCAN with a U was up to 1.5 eV too narrow.", "r²SCAN+U+rVV10 can choose the wrong magnetic order, or give one to a crystal that really has none.", "A U can give moments to a compound with one d electron that really has none, as it does the metal SrVO₃, and VO₂, whose ions really pair.", "With a U, an order of the d orbitals can distort a crystal far more than it really does."], "caution": "Some of these results are doubtful; see the notes after them.", "structure": {"cell": {"a": 10.154, "b": 10.896, "c": 7.166, "beta": 134.84}, "sites": [["Li", "2a", 0, 0, 0], ["Tl", "4h", 0, 0.2504, 0.5], ["Ti", "2b", 0, 0.5, 0], ["Br", "4g", 0, 0.2591, 0], ["Br", "4i", 0.1978, 0, 0.888], ["Br", "4i", 0.3073, 0, 0.5049]], "relaxed_in": "r²SCAN+U+rVV10 (U = 1.4 eV on Ti)", "starting_structure": "a calculated one from the Alexandria database"}, "values": {"refractive_index_at_long_wavelengths": 2.1, "electronic_permittivity": 4.41, "refractive_index_at_589_nm": 2.19, "refractive_index_at_589_nm_by_polarisation": {"along b": 2.18, "at 66° from a": 2.18, "at 22° from c": 2.2}, "birefringence_at_long_wavelengths": 0.014, "birefringence_at_589_nm": 0.021, "abbe_number": null, "onset_of_direct_absorption_at_1_per_μm_eV": 3.46, "onset_above_band_gap_eV": 1.03, "onset_of_direct_absorption_at_10_per_μm_eV": 3.69, "direct_absorption_at_589_nm_per_μm": 0, "efficiency_of_an_ideal_solar_cell_0.5_μm_thick_by_direct_absorption_percent": 2.5}, "ground_state": {"method": "r²SCAN+U+rVV10", "program": "dft", "energy_above_hull_meV_per_atom": 0, "magnetic_order": "antiferromagnetic", "kind_of_order_is_decided_in_this_method": false}, "notes_on_the_results": {"notes": ["Every transition is moved up by 0.88 eV, which makes the least direct gap 2.63 eV, as in HSE06. The band gap in HSE06 is 2.43 eV, and without phonons nothing is absorbed between the two.", "The transition across r²SCAN+U+rVV10's least direct gap is forbidden or nearly so: its Kane energy 2|p|²/m is under 0.01 eV. The first transition at that point whose mean Kane energy is 1 eV or more lies 1.94 eV higher.", "Direct absorption that is under 1 per μm, but can still matter in a thick piece, begins at the least direct gap of 2.63 eV.", "Some polarisation reaches 1 per μm at 2.70 eV, but from 2.77 to 3.35 eV none does, and only at 3.52 eV do they all. The first polarisation lies nearly perpendicular to the ab plane and the last along b, 90° apart. In between, the strongest absorption falls back to 0.00 per μm, at 2.96 eV.", "Up to 10 eV, the mean ε₂, smoothed by 0.1 eV, has a peak of 7.4 at 7.1 eV.", "The mean index rises by 0.0769 from 656 to 486 nm, for an Abbe number of 15.4, which doesn't count, since the crystal absorbs at or near those wavelengths.", "Sunlight (AM1.5G) offers 7.2 mA/cm² above the band gap of 2.43 eV, of which a film 500 nm thick on a mirror, with no reflection at its front, absorbs 1.3 by direct transitions. With only the radiative loss of a perfect absorber with that gap, a film's efficiency would be 2.5%.", "A weaker band lies below the main absorption, and the onset at 1 per μm may be either's.", "The remaining notes are on the crystal's structure and ground state.", "The crystal's relaxation began in space group R3 with 10 atoms in the primitive cell, and didn't keep that symmetry, though it ended within 0.03 Å of some that it had lacked.", "The magnetic order is undecided, since the lowest states are too close to rank with confidence. The spins lie 7.2 Å or more apart and hardly couple, so they would be paramagnetic at all but the lowest temperatures."]}, "run_times": {"this_property": ["HSE06 single point with band energies (20 atoms, 18 k-points, bands at 7 k-points, spin-polarised): 2.8 min on 32 vCPUs (Intel Xeon).", "r²SCAN+U+rVV10 single point with independent-particle optics (20 atoms, 90 k-points, 45-point k-mesh for the optics, 193 bands, k·p interpolation between the k-points, spin-polarised): 2.8 min on 16 vCPUs (Intel Xeon).", "r²SCAN+U+rVV10 single point with independent-particle optics (20 atoms, 90 k-points, 1 k-point for the optics, 47 empty bands, spin-polarised): 2.4 min on 16 vCPUs (Intel Xeon).", "Together these used 2.9 vCPU-hours."]}}